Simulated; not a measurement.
{"formula": "YAg2ScO4", "space_group": "P-3m1", "property": "band gap under pressure", "method": {"name": "r²SCAN, from cells of slightly less and more volume with the shape and atoms relaxed, at 0 K", "program": "dft", "known_error": "In our tests of r²SCAN on nine mostly stiff crystals without moments, the gap's dE/d ln V was on average 1.0 eV from the measured one and its dE/dP 7 meV per GPa, though a soft crystal's error per GPa can be many times that."}, "notes": ["The remaining notes are on the crystal's structure and ground state.", "r²SCAN puts Cu's and Ag's filled d levels too high, so such a compound's gap is typically 0.8 to 1.5 eV too narrow, and can close."], "structure": {"cell": {"a": 3.357, "c": 12.421}, "sites": [["Ag", "2d", "1/3", "2/3", 0.2561], ["Y", "1a", 0, 0, 0], ["Sc", "1b", 0, 0, 0.5], ["O", "2d", "1/3", "2/3", 0.0898], ["O", "2d", "1/3", "2/3", 0.4225]], "relaxed_in": "r²SCAN", "starting_structure": "a calculated one from the Open Quantum Materials Database"}, "values": {"gap_slope_with_pressure_meV_per_GPa": 11.7, "gap_slope_with_log_volume_eV": -1.4, "least_direct_gap_slope_with_log_volume_eV": -3.32, "hydrostatic_bulk_modulus_GPa": 120}, "ground_state": {"method": "r²SCAN", "program": "dft", "energy_above_hull_meV_per_atom": 41, "band_gap_eV": 2.72, "magnetic_order": "none"}, "notes_on_the_results": {"notes": ["With 2% less and more volume (steps of 0.02 in ln V), and the shape and atoms relaxed, the pressure changes by +2.49 and −2.30 GPa, which is a bulk modulus of 120 GPa. Each 1% of volume changes a by 0.42% and c by 0.17%.", "The r²SCAN gap changes by +27 meV when squeezed and by −29 meV when stretched, so dE/d ln V is −1.40 eV and dE/dP is 11.7 meV per GPa.", "The least direct gap changes by +67 meV when squeezed and by −66 meV when stretched, so its dE/d ln V is −3.32 eV and its dE/dP is 27.7 meV per GPa."]}, "run_times": {"this_property": ["r²SCAN relaxation in a fixed cell, 4 runs (8 atoms, 363 k-points): from 5 s (3 steps) to 9 s (2 steps) on 16 vCPUs, summing to 31 s.", "r²SCAN relaxation in a fixed cell (8 atoms, 363 k-points, 2 steps): 21 s on 4 vCPUs (Intel Xeon).", "r²SCAN single point with band energies, 3 runs (8 atoms, 98 k-points, bands at 51 k-points): 15 to 17 s each on 4 vCPUs (Intel Xeon), summing to 49 s.", "Together these used 13 vCPU-minutes."]}}